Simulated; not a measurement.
{"formula": "NdOCl", "space_group": "P4/nmm", "property": "dielectric response", "method": {"name": "r²SCAN perturbation theory, at 0 K", "program": "our DFT code", "known_error": "In our tests against measurements, in r²SCAN, electronic permittivities of main-group and closed-shell compounds were typically 4% too high (65 crystals), and static ones under 20 were 4% off (85, mostly measured at room temperature); in oxides with 4f in the core, three electronic ones were within 7% and four static ones under 30 were 1 to 22% off."}, "notes": ["The indices and the reflectance, at normal incidence, hold well below the gap and above the vibrations, and the polarisability is by Clausius and Mossotti's relation. A single permittivity is a mean over directions, and the single index and the reflectance follow from the mean electronic permittivity. The principal indices are listed lowest first, and the birefringence is their spread.", "Tensors have x along a and y in the plane of a and b, and a Born tensor is that of the atom at its site's listed position, with a row for each direction of the field.", "The listed frequencies are harmonic, at Γ and transverse, with each degenerate set given once. Stability away from Γ wasn't calculated.", "The remaining notes are on the crystal's structure and ground state.", "Nd is calculated as trivalent, with its 4f electrons held in the core, so their moment and levels are left out. Its PAW file is pslibrary's, regenerated with an added f projector that was set by agreement with VASP.", "The gap in r²SCAN is usually too narrow, but the 4f levels that are left out, above all Pr's and Tb's, can really lie inside a wide gap, and make the real one narrower still."], "structure": {"origin_choice": 2, "cell": {"a": 4.051, "c": 6.805}, "sites": [["Nd", "2c", 0.25, 0.25, 0.1739], ["O", "2a", 0.75, 0.25, 0], ["Cl", "2c", 0.25, 0.25, 0.6284]], "relaxed_in": "r²SCAN", "starting_structure": "a measured one from the Crystallography Open Database"}, "values": {"static_permittivity": 13.6, "electronic_permittivity": 4.07, "ionic_permittivity": 9.56, "refractive_index": 2.02, "principal_refractive_indices": [1.975, 2.037, 2.037], "birefringence": 0.062, "reflectance_below_the_gap": 0.114, "electronic_polarisability_Å3_per_formula_unit": 6.74, "static_permittivity_tensor": [[15.4, 0, 0], [0, 15.4, 0], [0, 0, 10.1]], "electronic_permittivity_tensor": [[4.15, 0, 0], [0, 4.15, 0], [0, 0, 3.9]], "born_charges_e": [{"site": "Nd", "mean": 3.99, "tensor": [[4.21, 0, 0], [0, 4.21, 0], [0, 0, 3.53]]}, {"site": "O", "mean": -2.61, "tensor": [[-2.88, 0, 0], [0, -2.88, 0], [0, 0, -2.07]]}, {"site": "Cl", "mean": -1.38, "tensor": [[-1.33, 0, 0], [0, -1.33, 0], [0, 0, -1.46]]}], "infrared_active_frequencies_cm-1": [109, 159, 349, 486], "permittivity_that_each_adds": [4.6, 1.74, 2.88, 0.33], "other_optical_frequencies_cm-1": [122, 182, 185, 217, 368, 481], "highest_polar_longitudinal_frequency_cm-1": 552}, "measured": ["Measured on NdClO (P4/nmm): static permittivity 11.7 (nanostructure, along c)."], "ground_state": {"method": "r²SCAN", "program": "our DFT code", "energy_above_hull_meV_per_atom": 0, "magnetic_order_without_4f_moments": "none"}, "notes_on_the_results": {"notes": ["Of the 9.56 that the ions add to the mean permittivity, 4.60 comes from the vibration at 109 cm⁻¹ (kinetic energy 81% Cl and 18% Nd), 2.88 from that at 349 cm⁻¹ (91% O) and 1.74 from that at 159 cm⁻¹ (78% Cl and 21% Nd). The polar vibrations' mean frequency, weighted by what each adds and taken over inverse squares, is 141 cm⁻¹.", "The lowest optical vibration's kinetic energy is 81% Cl and 18% Nd, and the highest one's 91% O.", "The structure's symmetry forbids piezoelectricity."]}, "run_times": {"this_property": ["Our DFT code, r²SCAN DFPT Γ-point phonons, permittivity and Born charges with their ground state (6 atoms, 96 k-points, 384-point k-mesh for the field's response in a reduced basis, 864-point k-mesh for the sum of the electric susceptibility): 1.7 min on 4 vCPUs (Intel Xeon 6975P-C)."]}}